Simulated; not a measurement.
{"formula": "Y5PdSe4", "space_group": "C2/m", "property": "electric field gradients and quadrupole couplings", "method": {"name": "r²SCAN", "program": "dft", "known_error": "In our tests on 74 crystals, 83 quadrupole couplings of various elements lay typically 10% from the measured ones, and within 25% four times in five, though small ones can be far off."}, "notes": ["The gradients are for atoms at rest. Vzz is the tensor's principal value of largest size. A site's number counts its element's sites in the structure's order."], "caution": "Some of these results are doubtful; see the notes after them.", "structure": {"cell": {"a": 13.757, "b": 4.018, "c": 10.121, "beta": 119.97}, "sites": [["Y", "2a", 0, 0, 0], ["Y", "4i", 0.1957, 0, 0.7922], ["Y", "4i", 0.407, 0, 0.5958], ["Pd", "2c", 0, 0, 0.5], ["Se", "4i", 0.1963, 0, 0.2993], ["Se", "4i", 0.3957, 0, 0.0912]], "relaxed_in": "r²SCAN", "starting_structure": "a calculated one from the Alexandria database"}, "values": {"sites": {"Y1": {"Vzz_1e21_V_per_m2": 0.48, "asymmetry": 0.71}, "Y2": {"Vzz_1e21_V_per_m2": -5.05, "asymmetry": 0.18}, "Y3": {"Vzz_1e21_V_per_m2": 3.53, "asymmetry": 0.49}, "Pd": {"Vzz_1e21_V_per_m2": null}, "Se1": {"Vzz_1e21_V_per_m2": -0.64, "asymmetry": 0.95, "Vzz_axis": "at 23° to its shortest bond (to Y)"}, "Se2": {"Vzz_1e21_V_per_m2": 1.3, "asymmetry": 0.22, "Vzz_axis": "along a"}}}, "ground_state": {"method": "r²SCAN", "program": "dft", "energy_above_hull_meV_per_atom": 16, "magnetic_order": "none"}, "notes_on_the_results": {"notes": ["In 10²¹ V/m², Vzz comes out as +7.53 (asymmetry 0.97) at Pd. That isn't given as a value, since it's what is left of large parts that cancel, on which our codes have disagreed.", "By Löwdin's projections, Se1's p orbital along the axis of Vzz holds 1.57 electrons, and the two across it 1.57 each on average; Se2's p orbital along the axis of Vzz holds 1.57 electrons, and the two across it 1.57 each on average. These counts move charge from anions to cations, so they compare only between sites with like neighbours, and to about 0.03 electron. In our tests an imbalance of under 0.2 electron followed the gradient poorly.", "At Y1, Y2 and Y3, a coarser mesh of k-points may change the gradient by up to a quarter, or by 0.04 × 10²¹ V/m² where it is small.", "Where the asymmetry is near 1, Vzz's sign and axis say little."]}, "run_times": {"this_property": ["r²SCAN single point with electric field gradients, 2 runs (10 atoms): 22 s (800 k-points) and 30 s (1,701 k-points) on 16 vCPUs (AMD EPYC).", "r²SCAN single point (10 atoms, 400 k-points): 21 s on 16 vCPUs (AMD EPYC).", "Together these used 19 vCPU-minutes."]}}